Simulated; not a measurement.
{"formula": "Cs3Sr(AsO4)2", "space_group": "C2/m", "property": "relaxed structure and formation energy", "method": {"name": "r²SCAN", "program": "dft", "known_error": "On oxides and halides in our tests, it missed measured formation enthalpies by 0.07 eV per atom and volumes by 1% on average. Its competing phases and elements may have used any of our builds. Put on one zero, their energies agreed within 0.13 meV per atom in nine of ten, but about one magnetic run in fifty ended in another state."}, "notes": ["A learned potential took the relaxation's first steps, and DFT finished it. No distortion of lower symmetry was looked for, except any that an order of spins or orbitals brings, so the crystal may be unstable against one.", "The hull is built from a list of measured and predicted phases of these elements, in the same method. Most of those were relaxed by a learned potential and then loosely by DFT, which in a few left the potential's cell as it was.", "A label such as Cs1 counts that element's sites, in the structure's order.", "Our list of phases has no other structure of this formula, so none was compared.", "Where the moments lie on non-metals, the gap in r²SCAN can be far narrower than a hybrid functional's.", "r²SCAN can choose the wrong magnetic order, or give one to a crystal that really has none."], "caution": "Some of these results are doubtful; see the notes after them.", "values": {"formation_energy_eV_per_atom": -1.926, "energy_above_hull_meV_per_atom": 55, "cohesive_energy_eV_per_atom": 4.23, "band_gap_eV": 1.19, "gap_is_direct": false, "least_direct_gap_eV": 1.29, "density_g_per_cm3": 4.61, "volume_Å3_per_atom": 19.66, "magnetic_order": "ferromagnetic", "kind_of_order_is_decided_in_this_method": false, "net_moment_μB_per_formula_unit": 1.0, "dimensions_of_bonding": 3, "is_polar": false, "nearest_neighbours_Å": {"As–O": 1.69, "Sr–O": 2.49, "Cs–O": 2.96}, "neighbours": {"Cs1": "10 O (4 at 3.21, 4 at 3.36 and 2 at 3.51 Å)", "Cs2": "9 O at 2.96 to 3.36 Å [1 more O at 3.71 Å]", "Sr": "6 O (4 at 2.49 and 2 at 2.54 Å) [SrO₆ octahedron]", "As": "4 O (3 at 1.69 and 1 at 1.73 Å) [AsO₄ tetrahedron]", "O1": "1 As at 1.69 Å, 1 Sr at 2.54 Å and 3 Cs (2 at 3.14 and 1 at 3.51 Å)", "O2": "1 As at 1.73 Å and 3 Cs (1 at 2.96 and 2 at 3.36 Å)", "O3": "1 As at 1.69 Å, 1 Sr at 2.49 Å and 4 Cs at 3.16 to 3.36 Å"}, "shortest_distances_of_other_pairs_Å": {"Cs–As": 3.6, "Cs–Sr": 3.92, "Cs–Cs": 3.94}, "lowest_mixture_of_other_formulas": [{"formula": "Cs2SrAs2O7", "space_group": "C2/c", "share_of_atoms": 0.429, "formation_energy_eV_per_atom": -2.058, "structure_is_by_analogy": true}, {"formula": "Cs3AsO4", "space_group": "Pnma", "share_of_atoms": 0.381, "formation_energy_eV_per_atom": -1.858, "structure_is_from": "the Materials Project"}, {"formula": "Sr3(AsO4)2", "space_group": "R-3m", "share_of_atoms": 0.155, "formation_energy_eV_per_atom": -2.519, "structure_is_from": "the Materials Project"}, {"formula": "O2", "space_group": "C2/m", "share_of_atoms": 0.036, "formation_energy_eV_per_atom": -0.028, "structure_is_from": "the Materials Project"}], "energy_above_that_mixture_meV_per_atom": 55}, "structure": {"cell": {"a": 10.924, "b": 6.268, "c": 8.136, "beta": 98.79}, "sites": [["Cs", "2a", 0, 0, 0], ["Cs", "4i", 0.32, 0, 0.2985], ["Sr", "2c", 0, 0, 0.5], ["As", "4i", 0.3576, 0, 0.747], ["O", "4i", 0.2014, 0, 0.7023], ["O", "4i", 0.3897, 0, 0.9614], ["O", "8j", 0.0826, 0.2788, 0.3287]], "relaxed_in": "r²SCAN", "before_relaxation": {"source": "a calculated one from the Alexandria database", "space_group": "P-3m1", "cell": {"a": 6.367, "c": 8.5}, "sites": [["Cs", "1a", 0, 0, 0], ["Cs", "2d", "1/3", "2/3", 0.2873], ["Sr", "1b", 0, 0, 0.5], ["As", "2d", "1/3", "2/3", 0.7378], ["O", "2d", "1/3", "2/3", 0.9404], ["O", "6i", 0.1851, 0.8149, 0.6724]]}}, "notes_on_the_results": {"notes": ["The crystal's relaxation began in space group P-3m1 with 14 atoms in the primitive cell, and didn't keep that symmetry.", "Through its 6 O, Sr shares corners with 6 As. Through its 4 O, As shares corners with 3 Sr. That count leaves out Cs.", "The formation energy is relative to bcc Cs, fcc Sr (ferromagnetic in r²SCAN, unlike the real metal; the moments lower that metal by about 8 meV per Sr atom), black As (not its usual form) and O₂ molecules.", "The magnetic order is undecided, since the lowest states are too close to rank with confidence.", "The gap depends on the order: in r²SCAN and on the same k-points, another state, with opposed spins and no net moment, has a gap that is 0.11 eV wider.", "The band gap is indirect, from Γ to the zone-boundary point k = (1, 0, −0.5). Both edges of the gap belong to the minority spin. The least direct gap within one spin lies at a point near k = (0.57, 0.15, −0.2). Here k is in the reciprocal axes of the conventional cell."]}, "run_times": {"relaxation_and_ground_state": ["The learned potential PET-MAD, first guess at the structure, which DFT may not use (14 atoms): 12 s on 4 vCPUs (AMD EPYC).", "r²SCAN single point, 8 runs (14 atoms): from 13 s (36 k-points, spin-polarised) to 49 s (108 k-points, spin-polarised, light settings) on 4 vCPUs (Intel Xeon), summing to 3.4 min.", "r²SCAN single point, 22 runs (spin-polarised): from 8 s (14 atoms, 384 k-points) to 74 s (56 atoms, 48 k-points, light settings) on 16 vCPUs, summing to 8.9 min.", "r²SCAN relaxation, 8 runs (spin-polarised): from 7 s (28 atoms, 18 k-points, 2 steps) to 75 s (28 atoms, 72 k-points, 12 steps) on 16 vCPUs (Intel Xeon), summing to 4.7 min.", "r²SCAN single point, 2 runs (28 atoms, 72 k-points, spin-polarised, light settings): 2.0 to 11 min each on 16 vCPUs (Intel Xeon).", "r²SCAN single point with band energies, 3 runs (14 atoms, 144 k-points, spin-polarised): from 21 s (bands at 52 k-points) to 46 s (bands at 86 k-points) on 16 vCPUs (Intel Xeon), summing to 89 s.", "Together these used 7.6 vCPU-hours."]}}